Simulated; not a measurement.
{"formula": "LaAu3F12", "space_group": "R-3c", "property": "band gap", "method": {"name": "HSE06, without phonons or spin–orbit coupling, but for the values that name the coupling", "program": "dft", "known_error": "In our one test on a compound with trivalent Cu, Ag or Au, the mixed-valent AgO, HSE06's gap was a few tenths of an eV narrower than the measured one, though it often overstates other metals' gaps between d levels."}, "notes": ["If this gap lies between the filled and the empty d levels of Au, excitations within that shell can absorb light far below it.", "The change that spin–orbit coupling makes to the gap is from HSE06 made self-consistent with it.", "HSE06's band edges weren't searched for again with the coupling, so its gap with that may really be narrower."], "caution": "The crystal's structure or ground state is in some doubt; see the notes after the results.", "values": {"band_gap_eV": 4.52, "gap_type": "direct", "valence_top_at": "Γ", "conduction_bottom_at": "Γ", "least_direct_gap_eV": 4.52, "band_gap_with_spin_orbit_eV": 4.39, "least_direct_gap_with_spin_orbit_eV": 4.39}, "structure": {"cell": {"a": 10.636, "c": 16.287}, "sites": [["La", "6a", 0, 0, 0.25], ["Au", "18e", 0.4118, 0, 0.25], ["F", "18e", 0.2283, 0, 0.25], ["F", "18e", 0.5909, 0, 0.25], ["F", "36f", 0.0146, 0.1629, 0.8614]], "relaxed_in": "r²SCAN", "starting_structure": "a calculated one from the Open Quantum Materials Database"}, "ground_state": {"method": "r²SCAN", "program": "dft", "energy_above_hull_meV_per_atom": 0, "band_gap_eV": 2.82, "band_gap_with_spin_orbit_eV": 2.68, "magnetic_order": "none"}, "notes_on_the_results": {"notes": ["In hindsight, the test on AgO probably shows no error of HSE06's.", "The remaining notes are on the crystal's structure and ground state.", "The crystal's relaxation moved far from the starting structure.", "The ground state's band edges weren't searched for again with spin–orbit coupling, so its gap with that may be too wide."]}, "run_times": {"this_property": ["HSE06 single point with band energies, 2 runs (32 atoms): 19 s (9 k-points, bands at 1 k-point) and 51 s (3×3×3 k-mesh, bands at 5 k-points) on 16 vCPUs (AMD EPYC).", "HSE06+SOC single point with band energies (32 atoms, 9 k-points, bands at 1 k-point): 2.6 min on 32 vCPUs (Intel Xeon).", "Together these used 1.7 vCPU-hours."]}}